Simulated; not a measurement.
{"material": "amorphous SiO₂/largely crystalline HfO₂ with an oxide layer of 75% Y and 25% Mo", "family": "dipole layers between amorphous silica and largely crystalline hafnia", "design": {"dopant": "Y", "codopant": "Mo", "share": 25}, "added_cations_1e14_per_cm2": {"Mo": 1.81, "Y": 5.44}, "method": "Learned potentials made this structure. NEP89 quenched the two films, and PET-MAD relaxed them, and then, with every mass set to 25 u, melted the middle of the stack at 5000 K, held it at 3200 K for 4.5 ps, cooled it to 1400 K in 9 ps and then to 100 K, and relaxed it. r²SCAN at 500 eV (PAW, Γ point, dipole correction) then relaxed it for up to 12 steps, towards 0.12 eV/Å. Atoms tagged 0 stayed where the potentials put them, and those tagged 2 moved as one body. The undoped stacks' and crystalline oxides' values were calculated beforehand in the DFT code, with the same PAW files. A threshold shift is the vacuum step of a blank, which is the same stack with a layer of HfO₂, less this stack's.", "check_against_measurements": "This method missed its check: for six elements, differences between mean shifts were 0.32 V off, where 0.25 was allowed and predicting no change gives 0.44. That supports a large change's direction, and not its size. The other quantities are unchecked. No measured shift was compared for Mo. Measured with Y alone, in other stacks: −0.14 V for 0.1 nm of its oxide, and −0.22 V for 0.7 nm (Zheng et al., IEEE Transactions on Electron Devices, 2022).", "limits": "There is no silicon channel, gate metal or fixed charge, and the layer was put at the interface by hand. The potentials have no explicit long-range electrostatics. PET-MAD's energies favour large dipoles more than r²SCAN's do, so it probably exaggerates differences between layers. The slab's free faces can set its gap. The melt's height is fixed by an assumed volume for each oxide, which the added thickness mostly repeats.", "note": "This is one small glass. Its step scatters from glass to glass by 0.6 to 1.2 V, depending on the layer, so only the mean of many is a prediction. A state's shares are as the DFT code divides it among the atoms, and another division would give other shares.", "zero_of_the_shifts": "The blank only adds HfO₂ to HfO₂, which should shift nothing, yet its vacuum step lies 0.26 ± 0.05 V from that of the stack with no layer, for an unknown cause. So the zero of these shifts is unsure by about that much, and those from the blank were mostly more negative than the measured ones.", "threshold_shift_of_all_cells_V": {"mean": -0.419, "standard_error": 0.08, "cells": 128, "mean_from_the_stack_with_no_layer": -0.154}, "r2SCAN": {"vacuum_step_hafnia_less_silica_eV": -1.825, "slab_gap_eV": 2.958, "highest_filled_state_shares": {"Si": 0.04, "O": 0.95, "Hf": 0.0, "Mo": 0.0, "Y": 0.01}, "lowest_empty_state_shares": {"Si": 0.0, "O": 0.38, "Hf": 0.05, "Mo": 0.55, "Y": 0.02}, "threshold_shift_V": 0.432, "largest_force_left_eV_per_angstrom": 0.173, "dopants": {"Mo": {"effective_coordination_number": 4.34, "oxygen_bond_angstrom": 1.797, "share_of_its_oxygens_on_Si": 0.0, "share_of_its_oxygens_on_Hf": 0.56}, "Y": {"effective_coordination_number": 6.15, "oxygen_bond_angstrom": 2.317, "share_of_its_oxygens_on_Si": 0.5, "share_of_its_oxygens_on_Hf": 0.38}}, "Si_O_Si_bridges": 41, "oxygens_on_one_Si": 14, "O_O_bonds": 0}, "structure_from_the_learned_potentials": {"cell_angstrom": [10.5, 10.5, 30.0], "elements": "Si O O O O O O O O O Si Si O Si O O O O O Si O O Si Si Si O O Si O O O O O Si Si Si Si O O O Si O Si O O Si O Si O O O O O O O Si Si O O Si O Si Si O O Si O O O O O Si Hf Hf O Hf Hf O O O Hf O Hf O O O O O O O O O O O Hf Hf O O O O O O O O O O O Hf O O O Hf O Hf Hf O Hf O O Hf O Hf Hf O O Hf O O Hf O O Hf Hf O Hf O O O Hf O Hf O O Hf Mo O Y O Y O O O Y Y O O O O O O O O O Mo O Y Y", "tags": "01001000000011111010000110011010001111010101011010101011001001100001111011121212221222222221112211222112122112121211121212221112211121211112122111111111111111111111111", "positions_angstrom": [[1.001, 0.464, 6.461], [1.106, 9.34, 10.131], [0.733, 9.462, 5.834], [10.414, 1.648, 6.119], [1.266, 3.226, 11.397], [9.079, 9.995, 8.798], [3.467, 5.588, 7.673], [7.79, 6.24, 5.473], [2.524, 7.428, 5.848], [0.857, 7.606, 7.786], [3.625, 1.691, 6.924], [9.263, 5.832, 6.055], [10.013, 9.661, 16.833], [2.513, 9.728, 10.951], [6.209, 2.276, 12.734], [8.496, 3.531, 13.124], [8.118, 6.889, 11.39], [1.061, 4.887, 8.022], [2.238, 0.799, 11.309], [0.24, 6.236, 8.415], [2.949, 3.075, 7.411], [9.174, 3.035, 8.152], [0.988, 7.881, 6.183], [9.242, 5.814, 10.851], [2.671, 4.004, 11.331], [4.939, 6.402, 5.524], [7.831, 2.153, 6.095], [1.862, 2.26, 17.328], [10.478, 6.468, 9.982], [4.55, 7.909, 7.605], [4.92, 1.616, 10.516], [6.599, 3.22, 8.152], [0.977, 0.293, 8.066], [2.572, 4.368, 8.285], [7.275, 3.323, 12.08], [0.097, 10.409, 9.368], [2.358, 4.517, 15.473], [7.264, 9.137, 10.674], [10.41, 6.859, 5.463], [5.848, 7.645, 12.515], [3.802, 6.824, 6.64], [7.594, 2.678, 10.578], [9.294, 2.764, 6.529], [8.457, 4.809, 9.846], [5.089, 1.95, 6.257], [6.712, 7.673, 11.148], [3.856, 3.253, 12.22], [7.906, 3.385, 9.13], [3.053, 4.082, 9.771], [3.947, 0.714, 8.158], [4.263, 0.601, 12.954], [9.305, 6.053, 7.68], [10.358, 1.137, 10.411], [6.349, 5.993, 7.635], [3.408, 7.011, 14.184], [4.765, 1.842, 12.119], [7.565, 9.588, 9.128], [6.233, 4.165, 5.698], [2.767, 5.495, 11.926], [6.339, 5.727, 6.028], [6.504, 0.295, 8.903], [4.89, 0.422, 9.434], [0.87, 1.639, 11.612], [2.498, 0.951, 6.013], [7.126, 8.416, 8.11], [6.422, 2.822, 6.565], [9.533, 4.225, 5.803], [9.989, 5.538, 12.258], [5.784, 7.101, 9.935], [0.319, 1.541, 13.089], [4.005, 9.714, 10.178], [5.906, 7.376, 8.34], [1.869, 2.767, 20.471], [0.076, 0.036, 18.63], [9.99, 7.455, 14.182], [8.767, 6.894, 24.108], [3.252, 5.2, 18.578], [1.764, 8.148, 22.524], [2.455, 6.555, 19.688], [1.767, 0.173, 22.719], [3.516, 9.56, 23.008], [5.266, 8.148, 22.526], [8.62, 2.869, 20.268], [0.019, 5.744, 24.532], [3.516, 2.937, 24.479], [8.766, 5.421, 22.722], [0.016, 8.184, 24.481], [5.265, 2.897, 22.523], [7.012, 2.936, 24.478], [7.016, 8.186, 24.484], [3.518, 0.497, 24.532], [4.61, 8.767, 15.829], [3.436, 4.224, 20.739], [0.032, 3.584, 20.783], [3.516, 4.309, 23.008], [0.016, 9.559, 23.01], [2.049, 3.472, 18.483], [6.293, 2.863, 16.023], [0.017, 2.936, 24.477], [7.015, 0.497, 24.537], [1.767, 2.899, 22.523], [10.424, 8.964, 20.512], [1.417, 0.957, 19.87], [3.517, 5.746, 24.535], [1.405, 8.294, 15.606], [8.765, 8.148, 22.526], [5.268, 0.172, 22.718], [3.126, 7.486, 16.052], [4.475, 6.468, 17.373], [5.265, 5.423, 22.719], [6.68, 1.814, 19.957], [7.016, 9.559, 23.012], [10.28, 6.876, 17.216], [1.768, 6.893, 24.106], [5.289, 3.213, 20.341], [4.966, 4.095, 18.49], [7.049, 10.462, 19.31], [8.765, 0.172, 22.723], [5.252, 9.747, 18.65], [5.267, 1.644, 24.106], [6.402, 0.113, 14.617], [8.766, 1.644, 24.108], [5.266, 6.894, 24.108], [7.015, 5.747, 24.532], [3.354, 9.427, 20.842], [3.492, 0.101, 19.103], [7.167, 9.334, 20.937], [0.017, 0.496, 24.533], [1.767, 1.646, 24.106], [9.046, 6.247, 19.579], [9.105, 4.818, 15.682], [1.87, 8.245, 20.376], [7.015, 4.31, 23.008], [8.012, 8.721, 18.64], [0.017, 4.309, 23.007], [8.742, 3.589, 18.48], [7.055, 4.126, 20.891], [2.229, 5.546, 16.756], [8.67, 7.948, 20.368], [1.769, 5.424, 22.716], [5.691, 4.753, 16.465], [3.512, 8.187, 24.478], [8.765, 2.898, 22.524], [8.883, 5.35, 17.677], [9.984, 8.087, 15.967], [2.623, 8.715, 12.214], [8.279, 5.826, 13.875], [6.566, 4.793, 12.144], [4.758, 5.425, 13.165], [0.419, 1.594, 17.472], [7.024, 5.936, 17.467], [3.859, 1.731, 20.215], [1.36, 6.837, 12.997], [6.345, 8.132, 17.109], [1.89, 9.271, 18.612], [8.77, 1.574, 15.249], [1.773, 3.039, 15.894], [6.233, 5.735, 14.848], [8.15, 7.965, 15.804], [3.964, 4.425, 15.223], [7.202, 0.351, 17.227], [9.022, 0.873, 19.601], [3.08, 1.239, 17.467], [7.124, 1.259, 15.696], [1.378, 4.907, 14.281], [4.564, 9.135, 13.576], [10.204, 3.111, 14.389]]}, "structure_after_r2SCAN": {"cell_angstrom": [10.5, 10.5, 30.0], "elements": "Si O O O O O O O O O Si Si O Si O O O O O Si O O Si Si Si O O Si O O O O O Si Si Si Si O O O Si O Si O O Si O Si O O O O O O O Si Si O O Si O Si Si O O Si O O O O O Si Hf Hf O Hf Hf O O O Hf O Hf O O O O O O O O O O O Hf Hf O O O O O O O O O O O Hf O O O Hf O Hf Hf O Hf O O Hf O Hf Hf O O Hf O O Hf O O Hf Hf O Hf O O O Hf O Hf O O Hf Mo O Y O Y O O O Y Y O O O O O O O O O Mo O Y Y", "tags": "01001000000011111010000110011010001111010101011010101011001001100001111011121212221222222221112211222112122112121211121212221112211121211112122111111111111111111111111", "positions_angstrom": [[1.001, 0.464, 6.461], [1.107, 9.278, 10.092], [0.733, 9.462, 5.834], [10.414, 1.648, 6.119], [1.215, 3.122, 11.51], [9.079, 9.995, 8.798], [3.467, 5.588, 7.673], [7.79, 6.24, 5.473], [2.524, 7.428, 5.848], [0.857, 7.606, 7.786], [3.625, 1.691, 6.924], [9.263, 5.832, 6.055], [9.971, 9.401, 16.326], [2.537, 9.638, 10.88], [6.139, 2.175, 12.707], [8.378, 3.446, 12.988], [8.115, 6.806, 11.406], [1.061, 4.887, 8.022], [2.279, 0.722, 11.213], [0.24, 6.236, 8.415], [2.949, 3.075, 7.411], [9.174, 3.035, 8.152], [0.988, 7.881, 6.183], [9.251, 5.746, 10.832], [2.606, 3.928, 11.333], [4.939, 6.402, 5.524], [7.831, 2.153, 6.095], [1.909, 1.811, 16.9], [10.462, 6.457, 9.983], [4.55, 7.909, 7.605], [4.879, 1.537, 10.537], [6.599, 3.22, 8.152], [0.977, 0.293, 8.066], [2.572, 4.368, 8.285], [7.154, 3.227, 11.985], [0.102, 10.361, 9.343], [2.34, 4.249, 15.282], [7.295, 9.091, 10.669], [10.41, 6.859, 5.463], [5.852, 7.569, 12.505], [3.802, 6.824, 6.64], [7.553, 2.603, 10.516], [9.294, 2.764, 6.529], [8.42, 4.791, 9.829], [5.089, 1.95, 6.257], [6.724, 7.635, 11.144], [3.788, 3.169, 12.208], [7.906, 3.385, 9.13], [2.964, 3.978, 9.772], [3.947, 0.714, 8.158], [4.175, 0.522, 12.999], [9.305, 6.053, 7.68], [10.372, 1.097, 10.366], [6.349, 5.993, 7.635], [3.41, 6.857, 14.173], [4.674, 1.744, 12.133], [7.565, 9.588, 9.128], [6.233, 4.165, 5.698], [2.722, 5.438, 11.857], [6.339, 5.727, 6.028], [6.504, 0.295, 8.903], [4.888, 0.386, 9.418], [0.895, 1.493, 11.574], [2.498, 0.951, 6.013], [7.126, 8.416, 8.11], [6.422, 2.822, 6.565], [9.533, 4.225, 5.803], [9.978, 5.323, 12.194], [5.793, 7.079, 9.93], [0.324, 1.269, 13.02], [4.03, 9.633, 10.12], [5.906, 7.376, 8.34], [1.968, 2.115, 20.033], [0.08, -0.449, 18.195], [9.829, 7.325, 13.828], [8.842, 6.308, 23.657], [3.267, 4.725, 18.336], [1.839, 7.562, 22.073], [2.4, 5.953, 19.536], [1.842, -0.413, 22.268], [3.591, 8.974, 22.557], [5.341, 7.562, 22.075], [8.706, 2.405, 19.814], [0.094, 5.158, 24.081], [3.591, 2.351, 24.028], [8.842, 4.835, 22.271], [0.091, 7.598, 24.03], [5.34, 2.311, 22.072], [7.087, 2.35, 24.027], [7.091, 7.6, 24.032], [3.593, -0.089, 24.081], [4.462, 8.537, 15.827], [3.489, 3.612, 20.356], [0.144, 2.984, 20.342], [3.592, 3.723, 22.557], [0.091, 8.972, 22.559], [2.143, 2.943, 18.122], [6.315, 2.552, 15.693], [0.092, 2.349, 24.026], [7.09, -0.09, 24.086], [1.842, 2.312, 22.072], [10.532, 8.507, 20.065], [1.578, 0.27, 19.373], [3.592, 5.16, 24.084], [1.3, 7.864, 15.172], [8.84, 7.562, 22.075], [5.343, -0.414, 22.267], [2.966, 7.284, 16.092], [4.432, 6.101, 17.224], [5.34, 4.837, 22.268], [6.797, 1.315, 19.576], [7.091, 8.973, 22.561], [10.245, 6.627, 16.94], [1.843, 6.307, 23.655], [5.374, 2.667, 19.919], [4.993, 3.633, 18.143], [7.174, 9.987, 18.9], [8.84, -0.414, 22.272], [5.419, 9.261, 18.255], [5.342, 1.058, 23.655], [6.448, -0.258, 14.372], [8.841, 1.058, 23.657], [5.341, 6.308, 23.657], [7.09, 5.161, 24.081], [3.455, 8.899, 20.349], [3.608, -0.442, 18.558], [7.238, 8.792, 20.496], [0.092, -0.09, 24.082], [1.842, 1.059, 23.655], [9.18, 5.744, 19.28], [9.125, 4.63, 15.378], [1.949, 7.761, 19.913], [7.09, 3.724, 22.556], [8.216, 8.325, 18.204], [0.092, 3.723, 22.556], [8.851, 3.156, 18.045], [7.118, 3.623, 20.45], [2.165, 5.204, 16.612], [8.778, 7.475, 19.937], [1.844, 4.837, 22.265], [5.677, 4.372, 16.232], [3.587, 7.601, 24.027], [8.84, 2.312, 22.073], [8.933, 4.977, 17.358], [9.88, 7.771, 15.625], [2.642, 8.63, 12.146], [8.13, 5.732, 13.675], [6.453, 4.698, 12.025], [4.676, 5.378, 13.072], [0.48, 1.14, 17.133], [7.039, 5.477, 17.302], [3.962, 1.164, 19.701], [1.377, 6.805, 13.004], [6.274, 7.587, 16.791], [2.137, 8.542, 17.974], [8.791, 1.372, 14.829], [1.76, 2.732, 15.566], [6.141, 5.628, 14.777], [8.049, 7.527, 15.492], [3.944, 4.149, 15.054], [7.38, 0.178, 16.925], [9.146, 0.422, 19.214], [3.112, 0.752, 16.974], [7.204, 0.983, 15.35], [1.392, 4.755, 14.118], [4.495, 9.02, 13.587], [10.225, 3.092, 13.972]]}, "run_times": ["melt and quench of 2 cells with the learned potential PET-MAD, 64 runs (167 atoms): 3,238 to 5,527 s each on 4 vCPUs (AMD EPYC, Intel Xeon).", "r²SCAN relaxation, 128 runs (167 atoms): 131 to 953 s each on 16 vCPUs (AMD EPYC, Intel Xeon).", "HSE06 single point, 4 runs (167 atoms): 482 to 805 s each on 16 vCPUs (AMD EPYC, Intel Xeon)."]}